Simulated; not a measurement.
{"material": "amorphous SiO₂/largely crystalline HfO₂ with an oxide layer of Li, at 3.6×10¹⁴ cations/cm²", "family": "thinner and thicker dipole layers between amorphous silica and largely crystalline hafnia", "design": {"dopant": "Li", "codopant": null, "share": 50, "cations": 4}, "added_cations_1e14_per_cm2": {"Li": 3.63}, "method": "Learned potentials made this structure. NEP89 quenched the two films, and PET-MAD relaxed them, and then, with every mass set to 25 u, melted the middle of the stack at 5000 K, held it at 3200 K for 4.5 ps, cooled it to 1400 K in 9 ps and then to 100 K, and relaxed it. r²SCAN at 500 eV (PAW, Γ point, dipole correction) then relaxed it for up to 12 steps, towards 0.12 eV/Å. Atoms tagged 0 stayed where the potentials put them, and those tagged 2 moved as one body. The undoped stacks' and crystalline oxides' values were calculated beforehand in the DFT code, with the same PAW files. A threshold shift is the vacuum step of a blank, which is the same stack with a layer of HfO₂, less this stack's. The blank's layer has as many cations as this one. What HSE06 adds to the blank is taken from a blank with eight. No cell was tested for whether bonds still join the silica to the hafnia.", "check_against_measurements": "At this dose the method failed its check. With La, Al and Y, mean shifts from the blank were 0.165 V off, where predicting no shift gives 0.166, though the three came out in the measured order. From the stack with no layer, which wasn't the check's zero, they were 0.05 V off. The measured values were interpolated or scaled from other doses, and the other elements and quantities are unchecked at this one. No measured shift was compared for Li.", "limits": "There is no silicon channel, gate metal or fixed charge, and the layer was put at the interface by hand. The potentials have no explicit long-range electrostatics. PET-MAD's energies favour large dipoles more than r²SCAN's do, so it probably exaggerates differences between layers. The slab's free faces can set its gap. The melt's height is fixed by an assumed volume for each oxide, which the added thickness mostly repeats.", "note": "This is one small glass. Its step scatters from glass to glass by 0.6 to 1.2 V, depending on the layer, so only the mean of many is a prediction. A state's shares are as the DFT code divides it among the atoms, and another division would give other shares.", "zero_of_the_shifts": "The blank only adds HfO₂ to HfO₂, which should shift nothing, yet its vacuum step lies 0.21 ± 0.05 V from that of the stack with no layer, for an unknown cause. So the zero of these shifts is unsure by about that much, and those from the blank were mostly more negative than the measured ones.", "threshold_shift_of_all_cells_V": {"mean": -0.721, "standard_error": 0.085, "cells": 127, "mean_from_the_stack_with_no_layer": -0.509}, "r2SCAN": {"vacuum_step_hafnia_less_silica_eV": -0.853, "slab_gap_eV": 4.118, "highest_filled_state_shares": {"O": 0.94, "Si": 0.0, "Hf": 0.05, "Li": 0.0}, "lowest_empty_state_shares": {"O": 0.47, "Si": 0.0, "Hf": 0.52, "Li": 0.01}, "threshold_shift_V": -0.965, "largest_force_left_eV_per_angstrom": 0.051, "dopants": {"Li": {"effective_coordination_number": 3.03, "oxygen_bond_angstrom": 1.951, "share_of_its_oxygens_on_Si": 0.46, "share_of_its_oxygens_on_Hf": 0.92}}, "Si_O_Si_bridges": 44, "oxygens_on_one_Si": 9, "O_O_bonds": 0}, "structure_from_the_learned_potentials": {"cell_angstrom": [10.5, 10.5, 27.0], "elements": "O O O Si O O Si Si O O O O O O Si O O Si Si O O O Si O O Si Si Si Si O O O Si Si O O O O O O O O O Si O Si O O O O O O Si Si Si O Si O Si O Si O O Si O Si Si O O O O O O O Hf Hf O O O Hf O O O Hf O Hf Hf O O O O Hf O Hf O O Hf O Hf O Hf O O Hf O Hf O O O O O O Hf O O O O Hf Hf Hf O O O O O Hf O Hf O O O Hf Hf Hf O O Hf O Hf O O O O O Li Li Li O Li O", "tags": "010101000100110001111001111100000010100001110011001100111000000011110011212111122111122221111111211112222122122221112211222111121211211221221121111111", "positions_angstrom": [[1.491, 1.993, 8.765], [2.026, 4.289, 10.079], [9.067, 2.102, 5.26], [5.406, 8.153, 11.648], [9.126, 8.83, 7.417], [1.267, 6.372, 11.483], [10.117, 4.784, 8.141], [3.852, 3.66, 6.428], [1.049, 8.034, 7.484], [5.304, 8.413, 10.027], [8.272, 7.332, 5.417], [5.706, 0.946, 7.986], [7.185, 2.223, 9.622], [0.204, 10.304, 8.455], [5.2, 6.271, 7.043], [8.322, 10.027, 5.222], [3.523, 3.583, 7.989], [0.462, 0.98, 9.497], [0.808, 4.945, 10.885], [0.253, 4.23, 12.233], [9.208, 9.449, 11.862], [2.605, 4.09, 5.516], [10.39, 8.672, 8.42], [3.406, 4.208, 12.868], [5.591, 3.449, 12.124], [8.338, 2.261, 10.798], [7.768, 10.062, 11.437], [3.319, 1.318, 14.563], [1.323, 4.971, 5.891], [8.034, 4.657, 5.613], [4.728, 7.453, 6.037], [4.507, 6.543, 8.49], [7.152, 0.854, 8.738], [3.943, 8.838, 6.333], [2.795, 7.71, 10.174], [4.949, 4.838, 6.339], [10.121, 4.955, 9.736], [9.481, 3.463, 7.437], [6.614, 1.457, 5.541], [8.233, 0.871, 7.519], [0.058, 4.29, 5.151], [7.529, 10.182, 9.806], [3.696, 1.594, 12.977], [4.019, 7.937, 9.156], [1.112, 4.947, 7.519], [1.286, 8.006, 5.871], [9.716, 1.883, 10.051], [3.686, 2.526, 10.5], [4.82, 10.1, 5.906], [6.773, 6.34, 7.304], [2.661, 2.74, 15.14], [10.356, 8.234, 9.954], [9.26, 3.594, 5.82], [5.319, 1.043, 6.396], [2.689, 3.051, 9.294], [2.71, 6.79, 13.267], [4.049, 2.91, 12.095], [9.29, 6.03, 7.502], [9.034, 8.709, 5.793], [0.013, 8.662, 5.143], [8.076, 6.075, 6.42], [2.578, 8.879, 5.483], [1.52, 6.485, 5.394], [8.101, 0.973, 5.896], [4.696, 1.043, 15.398], [2.568, 7.649, 11.819], [0.176, 9.244, 11.224], [1.22, 8.598, 12.279], [3.565, 8.89, 7.912], [4.25, 2.17, 6.0], [3.944, 8.567, 12.221], [7.922, 1.134, 11.927], [6.901, 5.349, 21.15], [8.142, 3.752, 11.311], [4.189, 5.586, 21.25], [5.091, 9.015, 17.605], [10.17, 0.89, 15.531], [6.925, 3.782, 17.804], [3.652, 8.818, 16.319], [4.306, 1.683, 21.29], [8.213, 0.234, 21.292], [5.677, 6.589, 12.045], [0.482, 7.056, 17.961], [8.766, 7.66, 17.64], [6.014, 0.222, 17.784], [6.971, 7.276, 20.464], [1.407, 3.542, 19.681], [5.268, 7.299, 21.683], [10.487, 3.466, 21.27], [1.153, 7.98, 15.041], [0.9, 0.146, 10.832], [8.799, 4.658, 12.956], [4.313, 2.808, 17.786], [0.59, 6.709, 13.587], [8.344, 1.238, 18.885], [7.19, 5.187, 14.198], [9.564, 9.056, 21.086], [3.47, 9.462, 19.074], [0.456, 5.301, 16.934], [6.724, 7.896, 17.108], [3.5, 3.955, 16.47], [8.03, 8.034, 21.857], [8.316, 6.159, 19.319], [9.179, 5.086, 20.844], [5.696, 1.933, 19.857], [9.606, 1.614, 17.287], [2.72, 2.093, 20.208], [4.899, 5.373, 19.436], [9.521, 8.997, 16.513], [2.335, 4.999, 20.687], [2.984, 10.475, 21.449], [8.488, 8.99, 19.375], [6.391, 3.855, 19.702], [9.723, 3.566, 17.0], [1.097, 0.066, 17.743], [1.789, 3.913, 17.724], [10.262, 6.746, 21.33], [4.179, 8.913, 20.92], [5.284, 5.154, 13.436], [5.794, 1.998, 16.737], [4.636, 3.633, 21.765], [5.497, 10.494, 21.41], [8.024, 3.273, 20.748], [5.386, 3.8, 15.521], [8.871, 5.929, 16.486], [7.921, 4.134, 15.994], [9.257, 6.58, 12.989], [9.39, 1.778, 20.627], [7.778, 1.966, 16.188], [0.211, 0.328, 21.237], [0.692, 5.238, 14.892], [0.836, 9.841, 15.94], [6.833, 0.093, 19.784], [3.16, 7.304, 15.235], [8.979, 3.391, 14.387], [2.882, 7.326, 21.146], [1.693, 0.197, 19.716], [2.252, 0.147, 14.719], [1.299, 6.804, 19.938], [5.804, 8.747, 19.517], [0.28, 1.891, 19.121], [0.074, 5.058, 19.302], [0.841, 8.772, 20.053], [4.941, 6.559, 14.821], [8.769, 1.547, 14.496], [1.619, 3.804, 13.79], [6.691, 6.96, 15.391], [2.729, 5.875, 16.503], [6.294, 3.786, 10.46], [6.603, 9.186, 12.122]]}, "structure_after_r2SCAN": {"cell_angstrom": [10.5, 10.5, 27.0], "elements": "O O O Si O O Si Si O O O O O O Si O O Si Si O O O Si O O Si Si Si Si O O O Si Si O O O O O O O O O Si O Si O O O O O O Si Si Si O Si O Si O Si O O Si O Si Si O O O O O O O Hf Hf O O O Hf O O O Hf O Hf Hf O O O O Hf O Hf O O Hf O Hf O Hf O O Hf O Hf O O O O O O Hf O O O O Hf Hf Hf O O O O O Hf O Hf O O O Hf Hf Hf O O Hf O Hf O O O O O Li Li Li O Li O", "tags": "010101000100110001111001111100000010100001110011001100111000000011110011212111122111122221111111211112222122122221112211222111121211211221221121111111", "positions_angstrom": [[1.491, 1.993, 8.765], [1.971, 4.242, 10.088], [9.067, 2.102, 5.26], [5.378, 8.182, 11.654], [9.126, 8.83, 7.417], [1.256, 6.378, 11.416], [10.117, 4.784, 8.141], [3.852, 3.66, 6.428], [1.049, 8.034, 7.484], [5.303, 8.425, 10.025], [8.272, 7.332, 5.417], [5.706, 0.946, 7.986], [7.156, 2.228, 9.592], [0.209, 10.308, 8.445], [5.2, 6.271, 7.043], [8.322, 10.027, 5.222], [3.523, 3.583, 7.989], [0.444, 0.991, 9.487], [0.769, 4.951, 10.87], [0.13, 4.331, 12.225], [9.181, 9.483, 11.866], [2.605, 4.09, 5.516], [10.39, 8.672, 8.42], [3.27, 4.178, 12.772], [5.525, 3.456, 12.136], [8.314, 2.299, 10.756], [7.744, 10.095, 11.44], [3.163, 1.232, 14.414], [1.323, 4.971, 5.891], [8.034, 4.657, 5.613], [4.728, 7.453, 6.037], [4.507, 6.543, 8.49], [7.152, 0.854, 8.738], [3.943, 8.838, 6.333], [2.794, 7.719, 10.159], [4.949, 4.838, 6.339], [10.092, 4.97, 9.722], [9.481, 3.463, 7.437], [6.614, 1.457, 5.541], [8.233, 0.871, 7.519], [0.058, 4.29, 5.151], [7.525, 10.188, 9.806], [3.597, 1.551, 12.857], [4.025, 7.941, 9.156], [1.112, 4.947, 7.519], [1.286, 8.006, 5.871], [9.698, 1.915, 10.019], [3.715, 2.53, 10.438], [4.82, 10.1, 5.906], [6.773, 6.34, 7.304], [2.436, 2.605, 15.003], [10.326, 8.251, 9.953], [9.26, 3.594, 5.82], [5.319, 1.043, 6.396], [2.68, 3.048, 9.282], [2.712, 6.783, 13.212], [3.991, 2.896, 12.051], [9.29, 6.03, 7.502], [9.034, 8.709, 5.793], [0.013, 8.662, 5.143], [8.076, 6.075, 6.42], [2.578, 8.879, 5.483], [1.52, 6.485, 5.394], [8.101, 0.973, 5.896], [4.544, 0.96, 15.25], [2.559, 7.689, 11.802], [0.145, 9.262, 11.224], [1.195, 8.593, 12.247], [3.565, 8.89, 7.912], [4.25, 2.17, 6.0], [3.912, 8.632, 12.198], [7.904, 1.181, 11.902], [6.751, 5.444, 20.964], [8.067, 3.803, 11.2], [4.039, 5.682, 21.064], [4.968, 9.119, 17.421], [10.048, 0.928, 15.325], [6.726, 3.867, 17.579], [3.438, 8.867, 16.255], [4.155, 1.779, 21.103], [8.063, 0.33, 21.106], [5.621, 6.628, 12.071], [0.333, 7.188, 17.799], [8.624, 7.754, 17.461], [5.885, 0.329, 17.601], [6.82, 7.372, 20.278], [1.256, 3.638, 19.495], [5.117, 7.394, 21.497], [10.336, 3.562, 21.083], [0.998, 7.904, 14.938], [0.863, 0.168, 10.832], [8.558, 4.777, 12.859], [4.156, 2.837, 17.547], [0.557, 6.578, 13.477], [8.213, 1.321, 18.696], [7.035, 5.222, 14.177], [9.413, 9.152, 20.899], [3.323, 9.592, 18.898], [0.334, 5.384, 16.829], [6.597, 7.985, 16.944], [3.232, 3.925, 16.273], [7.879, 8.13, 21.67], [8.166, 6.254, 19.133], [9.029, 5.181, 20.658], [5.546, 2.028, 19.67], [9.524, 1.621, 17.117], [2.569, 2.188, 20.022], [4.749, 5.469, 19.249], [9.316, 9.075, 16.282], [2.184, 5.094, 20.501], [2.833, 10.571, 21.263], [8.338, 9.085, 19.189], [6.241, 3.95, 19.516], [9.617, 3.596, 16.868], [0.852, 0.14, 17.542], [1.599, 3.888, 17.544], [10.112, 6.841, 21.144], [4.028, 9.008, 20.733], [5.063, 5.148, 13.462], [5.641, 2.061, 16.482], [4.486, 3.729, 21.578], [5.347, 10.589, 21.224], [7.874, 3.369, 20.562], [5.038, 3.782, 15.214], [8.809, 6.0, 16.348], [7.898, 4.178, 15.896], [9.195, 6.633, 12.972], [9.24, 1.873, 20.44], [7.649, 2.044, 15.99], [0.061, 0.424, 21.051], [0.715, 5.154, 14.828], [0.658, 9.836, 15.75], [6.683, 0.189, 19.598], [3.013, 7.321, 15.218], [8.921, 3.492, 14.224], [2.732, 7.422, 20.959], [1.542, 0.292, 19.53], [2.112, 0.036, 14.506], [1.148, 6.899, 19.752], [5.653, 8.843, 19.33], [0.148, 1.969, 18.953], [-0.068, 5.156, 19.096], [0.69, 8.868, 19.866], [4.802, 6.571, 14.849], [8.653, 1.634, 14.309], [1.302, 3.621, 13.735], [6.569, 6.992, 15.253], [2.593, 5.906, 16.509], [6.191, 3.741, 10.444], [6.567, 9.235, 12.121]]}, "run_times": ["melt and quench of 2 cells with the learned potential PET-MAD, 64 runs (150 atoms): 2,123 to 4,184 s each on 4 vCPUs (AMD EPYC, Intel Xeon).", "r²SCAN relaxation, 127 runs (150 atoms): 63 to 584 s each on 16 vCPUs (AMD EPYC, Intel Xeon).", "HSE06 single point, 4 runs (150 atoms): 293 to 664 s each on 16 vCPUs (AMD EPYC)."]}